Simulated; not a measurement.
{"material": "amorphous Ti₀.₆Hf₀.₄O₂ on 4H-SiC", "family": "amorphous insulators on GaN and silicon carbide", "design": {"channel": "4H-SiC", "host": "Ti", "guest": "Hf", "share": 0.4, "nitrogen": 0}, "what": "one periodic stack of amorphous Ti₀.₆Hf₀.₄O₂ and 4H-SiC(0001), with two interfaces", "formula": "Hf13Ti19C120H24O76Si120", "method": "Quenched from the melt with the learned potential PET-MAD, and partly relaxed in r²SCAN with the channel's inner planes held. The barriers use this stack's line-up, HSE06 edges for the channel, and dielectric-dependent PBE0 edges for the vibrating glass. The channel is two mirrored halves, whose backs are capped with hydrogen and face each other across a gap.", "check_against_measurements": {"summary": "Barriers for holes were compared with 18 photoemission values from three groups, mostly of simple oxides on GaN. A change of insulator within one group's values was 0.63 eV off, against 1.03 eV for predicting no change, but among the metal oxides alone it was hardly better than predicting no change. Barriers for electrons failed the same check (1.6 eV off, no better than no change), and oxynitrides, the interface's own dipole and the other properties are unchecked.", "properties": {"barrier for holes": {"bar": "missed, with an error in a change of 0.63 eV, where 0.5 was allowed and predicting no change gives 1.03", "least_change_taken_as_resolved": "0.65 eV"}}, "failed": {"barrier for electrons": "an error in a change of 1.63 eV, against a bar of 0.50 and 1.60 for predicting no change"}}, "known_limit": "Against 12 measured cases on GaN and SiC, ten of this method's conduction edges were within about 0.8 eV, as often high as low. MgO's was about 3 eV too low, and that of an oxide of Al and Ti 1.5 eV too high. So a change in the barrier for electrons between insulators was no better than predicting none.", "caveats": ["By our own rule, a cell is partly crystallised if its cations' strongest Bragg peak is over half a perfect crystal's. Glassy ones have 0.15 to 0.4 of it, and some lie between.", "The hybrid's gaps of these glasses can miss those of real films by about 2 eV either way. Silica's is 9.9 eV against a measured 8.9 (Afanas'ev and Stesmans, 2000), and MgO's barriers on GaN are 2.3 eV for holes and 0.1 for electrons, against a measured 1.2 and 2.8 (Supardan and colleagues, 2019)."], "quench_ps": 13.8, "partly_crystallised": false, "strongest_bragg_peak_of_the_cations": 0.23, "barriers_ev": {"electrons": -0.276, "holes": 2.056}, "r2scan_gap_at_one_k_point_ev": 1.774, "largest_force_left_ev_angstrom": 0.113, "structure_from_learned_potential": {"lattice_angstrom": [[9.228, 5.328, 0.0], [-9.228, 5.328, 0.0], [0.0, 0.0, 43.335]], "sites_fractional": [["Si", 0.001, 0.5038, 0.6323], ["Si", 0.1656, 0.8357, 0.6331], ["Si", 0.9968, 0.9988, 0.6343], ["Si", 0.1707, 0.3385, 0.633], ["Si", 0.3306, 0.666, 0.6313], ["Si", 0.3358, 0.1711, 0.6343], ["Si", 0.4981, 0.5019, 0.6314], ["Si", 0.6651, 0.8352, 0.6335], ["Si", 0.5018, 0.0023, 0.6329], ["Si", 0.6697, 0.3363, 0.6322], ["Si", 0.8283, 0.6705, 0.6321], ["Si", 0.831, 0.1681, 0.6327], ["C", 0.1657, 0.6698, 0.6177], ["C", 0.3338, 0.0027, 0.6194], ["C", 0.1655, 0.167, 0.6199], ["C", 0.3325, 0.5017, 0.6165], ["C", 0.4992, 0.8342, 0.6186], ["C", 0.5016, 0.3349, 0.6181], ["C", 0.6636, 0.6698, 0.6174], ["C", 0.8325, 0.0013, 0.6187], ["C", 0.6661, 0.1683, 0.6174], ["C", 0.8345, 0.5052, 0.6183], ["C", 0.9989, 0.8351, 0.6184], ["C", 0.0005, 0.335, 0.6187], ["Si", 0.1662, 0.6672, 0.5743], ["Si", 0.3336, 0.0008, 0.5751], ["Si", 0.1662, 0.1665, 0.5753], ["Si", 0.3329, 0.5001, 0.5738], ["Si", 0.5002, 0.8334, 0.5746], ["Si", 0.5001, 0.3331, 0.5746], ["Si", 0.666, 0.6675, 0.5742], ["Si", 0.8333, 0.0001, 0.5748], ["Si", 0.6664, 0.1668, 0.5743], ["Si", 0.8336, 0.5011, 0.5745], ["Si", 0.9998, 0.8337, 0.5747], ["Si", 0.0002, 0.3334, 0.5747], ["C", 0.1667, 0.5, 0.5599], ["C", 0.3333, 0.8333, 0.5599], ["C", 0.1667, 1.0, 0.5599], ["C", 0.3333, 0.3333, 0.5599], ["C", 0.5, 0.6667, 0.5599], ["C", 0.5, 0.1667, 0.5599], ["C", 0.6667, 0.5, 0.5599], ["C", 0.8333, 0.8333, 0.5599], ["C", 0.6667, 1.0, 0.5599], ["C", 0.8333, 0.3333, 0.5599], ["C", 0.0, 0.6667, 0.5599], ["C", 0.0, 0.1667, 0.5599], ["Si", 0.1667, 0.5, 0.5162], ["Si", 0.3333, 0.8333, 0.5162], ["Si", 0.1667, 1.0, 0.5162], ["Si", 0.3333, 0.3333, 0.5162], ["Si", 0.5, 0.6667, 0.5162], ["Si", 0.5, 0.1667, 0.5162], ["Si", 0.6667, 0.5, 0.5162], ["Si", 0.8333, 0.8333, 0.5162], ["Si", 0.6667, 1.0, 0.5162], ["Si", 0.8333, 0.3333, 0.5162], ["Si", 0.0, 0.6667, 0.5162], ["Si", 0.0, 0.1667, 0.5162], ["C", 0.1667, 0.6667, 0.5016], ["C", 0.3333, 0.0, 0.5016], ["C", 0.1667, 0.1667, 0.5016], ["C", 0.3333, 0.5, 0.5016], ["C", 0.5, 0.8333, 0.5016], ["C", 0.5, 0.3333, 0.5016], ["C", 0.6667, 0.6667, 0.5016], ["C", 0.8333, 0.0, 0.5016], ["C", 0.6667, 0.1667, 0.5016], ["C", 0.8333, 0.5, 0.5016], ["C", 0.0, 0.8333, 0.5016], ["C", 0.0, 0.3333, 0.5016], ["Si", 0.1667, 0.6667, 0.4581], ["Si", 0.3333, 0.0, 0.4581], ["Si", 0.1667, 0.1667, 0.4581], ["Si", 0.3333, 0.5, 0.4581], ["Si", 0.5, 0.8333, 0.4581], ["Si", 0.5, 0.3333, 0.4581], ["Si", 0.6667, 0.6667, 0.4581], ["Si", 0.8333, 0.0, 0.4581], ["Si", 0.6667, 0.1667, 0.4581], ["Si", 0.8333, 0.5, 0.4581], ["Si", 0.0, 0.8333, 0.4581], ["Si", 0.0, 0.3333, 0.4581], ["C", 1.0, 0.5, 0.4437], ["C", 0.1667, 0.8333, 0.4437], ["C", 0.0, 0.0, 0.4437], ["C", 0.1667, 0.3333, 0.4437], ["C", 0.3333, 0.6667, 0.4437], ["C", 0.3333, 0.1667, 0.4437], ["C", 0.5, 0.5, 0.4437], ["C", 0.6667, 0.8333, 0.4437], ["C", 0.5, 1.0, 0.4437], ["C", 0.6667, 0.3333, 0.4437], ["C", 0.8333, 0.6667, 0.4437], ["C", 0.8333, 0.1667, 0.4437], ["Si", 1.0, 0.5, 0.4], ["Si", 0.1667, 0.8333, 0.4], ["Si", 0.0, 0.0, 0.4], ["Si", 0.1667, 0.3333, 0.4], ["Si", 0.3333, 0.6667, 0.4], ["Si", 0.3333, 0.1667, 0.4], ["Si", 0.5, 0.5, 0.4], ["Si", 0.6667, 0.8333, 0.4], ["Si", 0.5, 1.0, 0.4], ["Si", 0.6667, 0.3333, 0.4], ["Si", 0.8333, 0.6667, 0.4], ["Si", 0.8333, 0.1667, 0.4], ["C", 0.1667, 0.6667, 0.3854], ["C", 0.3333, 0.0, 0.3854], ["C", 0.1667, 0.1667, 0.3854], ["C", 0.3333, 0.5, 0.3854], ["C", 0.5, 0.8333, 0.3854], ["C", 0.5, 0.3333, 0.3854], ["C", 0.6667, 0.6667, 0.3854], ["C", 0.8333, 0.0, 0.3854], ["C", 0.6667, 0.1667, 0.3854], ["C", 0.8333, 0.5, 0.3854], ["C", 0.0, 0.8333, 0.3854], ["C", 0.0, 0.3333, 0.3854], ["H", 0.1667, 0.6667, 0.3607], ["H", 0.3333, 0.0, 0.3607], ["H", 0.1667, 0.1667, 0.3607], ["H", 0.3333, 0.5, 0.3607], ["H", 0.5, 0.8333, 0.3607], ["H", 0.5, 0.3333, 0.3607], ["H", 0.6667, 0.6667, 0.3607], ["H", 0.8333, 0.0, 0.3607], ["H", 0.6667, 0.1667, 0.3607], ["H", 0.8333, 0.5, 0.3607], ["H", 0.0, 0.8333, 0.3607], ["H", 0.0, 0.3333, 0.3607], ["Si", 0.9981, 0.5065, 0.9981], ["Si", 0.1695, 0.8347, 0.001], ["Si", 0.0023, 0.9997, 0.0021], ["Si", 0.1687, 0.3348, 0.9999], ["Si", 0.3317, 0.6668, 0.0012], ["Si", 0.3355, 0.1682, 0.9986], ["Si", 0.5004, 0.5038, 0.9996], ["Si", 0.6622, 0.8325, 0.0004], ["Si", 0.4975, 0.9963, 0.9997], ["Si", 0.6621, 0.3317, 0.9977], ["Si", 0.8292, 0.6683, 0.9992], ["Si", 0.8308, 0.1639, 0.9972], ["C", 0.1654, 0.6662, 0.0152], ["C", 0.3349, 0.0029, 0.0144], ["C", 0.1689, 0.168, 0.0145], ["C", 0.3336, 0.5012, 0.0149], ["C", 0.4983, 0.833, 0.0155], ["C", 0.4993, 0.3354, 0.0136], ["C", 0.6653, 0.6684, 0.0149], ["C", 0.8323, 0.9998, 0.0136], ["C", 0.6659, 0.1662, 0.0127], ["C", 0.8287, 0.4995, 0.0129], ["C", 0.999, 0.8308, 0.0147], ["C", 0.9977, 0.3344, 0.0117], ["Si", 0.1662, 0.6661, 0.0582], ["Si", 0.334, 0.0009, 0.0579], ["Si", 0.1679, 0.1672, 0.0581], ["Si", 0.3336, 0.5002, 0.0582], ["Si", 0.4997, 0.8333, 0.0585], ["Si", 0.5, 0.3337, 0.0575], ["Si", 0.6663, 0.6668, 0.0581], ["Si", 0.8328, 0.0002, 0.0578], ["Si", 0.6668, 0.1669, 0.0571], ["Si", 0.8322, 0.4998, 0.0572], ["Si", 0.9995, 0.8322, 0.0582], ["Si", 0.9991, 0.3335, 0.0569], ["C", 0.1667, 0.5, 0.0725], ["C", 0.3333, 0.8333, 0.0725], ["C", 0.1667, 1.0, 0.0725], ["C", 0.3333, 0.3333, 0.0725], ["C", 0.5, 0.6667, 0.0725], ["C", 0.5, 0.1667, 0.0725], ["C", 0.6667, 0.5, 0.0725], ["C", 0.8333, 0.8333, 0.0725], ["C", 0.6667, 1.0, 0.0725], ["C", 0.8333, 0.3333, 0.0725], ["C", 0.0, 0.6667, 0.0725], ["C", 0.0, 0.1667, 0.0725], ["Si", 0.1667, 0.5, 0.1162], ["Si", 0.3333, 0.8333, 0.1162], ["Si", 0.1667, 1.0, 0.1162], ["Si", 0.3333, 0.3333, 0.1162], ["Si", 0.5, 0.6667, 0.1162], ["Si", 0.5, 0.1667, 0.1162], ["Si", 0.6667, 0.5, 0.1162], ["Si", 0.8333, 0.8333, 0.1162], ["Si", 0.6667, 1.0, 0.1162], ["Si", 0.8333, 0.3333, 0.1162], ["Si", 0.0, 0.6667, 0.1162], ["Si", 0.0, 0.1667, 0.1162], ["C", 0.1667, 0.6667, 0.1308], ["C", 0.3333, 0.0, 0.1308], ["C", 0.1667, 0.1667, 0.1308], ["C", 0.3333, 0.5, 0.1308], ["C", 0.5, 0.8333, 0.1308], ["C", 0.5, 0.3333, 0.1308], ["C", 0.6667, 0.6667, 0.1308], ["C", 0.8333, 0.0, 0.1308], ["C", 0.6667, 0.1667, 0.1308], ["C", 0.8333, 0.5, 0.1308], ["C", 0.0, 0.8333, 0.1308], ["C", 0.0, 0.3333, 0.1308], ["Si", 0.1667, 0.6667, 0.1743], ["Si", 0.3333, 0.0, 0.1743], ["Si", 0.1667, 0.1667, 0.1743], ["Si", 0.3333, 0.5, 0.1743], ["Si", 0.5, 0.8333, 0.1743], ["Si", 0.5, 0.3333, 0.1743], ["Si", 0.6667, 0.6667, 0.1743], ["Si", 0.8333, 0.0, 0.1743], ["Si", 0.6667, 0.1667, 0.1743], ["Si", 0.8333, 0.5, 0.1743], ["Si", 0.0, 0.8333, 0.1743], ["Si", 0.0, 0.3333, 0.1743], ["C", 1.0, 0.5, 0.1887], ["C", 0.1667, 0.8333, 0.1887], ["C", 0.0, 0.0, 0.1887], ["C", 0.1667, 0.3333, 0.1887], ["C", 0.3333, 0.6667, 0.1887], ["C", 0.3333, 0.1667, 0.1887], ["C", 0.5, 0.5, 0.1887], ["C", 0.6667, 0.8333, 0.1887], ["C", 0.5, 1.0, 0.1887], ["C", 0.6667, 0.3333, 0.1887], ["C", 0.8333, 0.6667, 0.1887], ["C", 0.8333, 0.1667, 0.1887], ["Si", 1.0, 0.5, 0.2324], ["Si", 0.1667, 0.8333, 0.2324], ["Si", 0.0, 0.0, 0.2324], ["Si", 0.1667, 0.3333, 0.2324], ["Si", 0.3333, 0.6667, 0.2324], ["Si", 0.3333, 0.1667, 0.2324], ["Si", 0.5, 0.5, 0.2324], ["Si", 0.6667, 0.8333, 0.2324], ["Si", 0.5, 1.0, 0.2324], ["Si", 0.6667, 0.3333, 0.2324], ["Si", 0.8333, 0.6667, 0.2324], ["Si", 0.8333, 0.1667, 0.2324], ["C", 0.1667, 0.6667, 0.247], ["C", 0.3333, 0.0, 0.247], ["C", 0.1667, 0.1667, 0.247], ["C", 0.3333, 0.5, 0.247], ["C", 0.5, 0.8333, 0.247], ["C", 0.5, 0.3333, 0.247], ["C", 0.6667, 0.6667, 0.247], ["C", 0.8333, 0.0, 0.247], ["C", 0.6667, 0.1667, 0.247], ["C", 0.8333, 0.5, 0.247], ["C", 0.0, 0.8333, 0.247], ["C", 0.0, 0.3333, 0.247], ["H", 0.1667, 0.6667, 0.2717], ["H", 0.3333, 0.0, 0.2717], ["H", 0.1667, 0.1667, 0.2717], ["H", 0.3333, 0.5, 0.2717], ["H", 0.5, 0.8333, 0.2717], ["H", 0.5, 0.3333, 0.2717], ["H", 0.6667, 0.6667, 0.2717], ["H", 0.8333, 0.0, 0.2717], ["H", 0.6667, 0.1667, 0.2717], ["H", 0.8333, 0.5, 0.2717], ["H", 0.0, 0.8333, 0.2717], ["H", 0.0, 0.3333, 0.2717], ["O", 0.9986, 0.539, 0.9612], ["O", 0.2786, 0.5686, 0.8308], ["O", 0.5067, 0.5203, 0.9614], ["O", 0.6703, 0.4257, 0.8363], ["O", 0.6119, 0.9662, 0.9068], ["O", 0.3989, 0.3253, 0.8383], ["O", 0.3348, 0.6698, 0.963], ["Ti", 0.3486, 0.7539, 0.7548], ["Hf", 0.5627, 0.4539, 0.8729], ["O", 0.6981, 0.3443, 0.6695], ["Ti", 0.207, 0.1882, 0.8316], ["O", 0.9338, 0.8009, 0.8486], ["Ti", 0.181, 0.1027, 0.7611], ["O", 0.8229, 0.8907, 0.9174], ["O", 0.1609, 0.2154, 0.7266], ["O", 0.711, 0.4687, 0.7743], ["O", 0.3818, 0.2926, 0.7573], ["O", 0.1965, 0.6873, 0.7233], ["O", 0.0108, 0.4167, 0.8557], ["O", 0.8071, 0.6877, 0.6692], ["O", 0.3232, 0.9255, 0.8481], ["Hf", 0.5259, 0.3586, 0.7985], ["O", 0.8135, 0.0001, 0.7206], ["Ti", 0.9775, 0.18, 0.7336], ["O", 0.352, 0.1727, 0.9605], ["O", 0.7113, 0.6393, 0.8966], ["O", 0.9392, 0.7378, 0.719], ["O", 0.4279, 0.3607, 0.9105], ["Ti", 0.3258, 0.4448, 0.7645], ["O", 0.196, 0.3052, 0.7903], ["Ti", 0.1287, 0.8133, 0.7121], ["O", 0.8098, 0.6779, 0.9614], ["O", 0.7084, 0.1758, 0.7229], ["O", 0.8189, 0.1426, 0.9591], ["O", 0.5123, 0.7895, 0.7831], ["O", 0.1955, 0.3615, 0.6707], ["O", 0.6428, 0.8231, 0.962], ["Ti", 0.6751, 0.6862, 0.9351], ["O", 0.6749, 0.8478, 0.6722], ["Hf", 0.5149, 0.9842, 0.8064], ["Hf", 0.1199, 0.693, 0.9309], ["O", 0.1614, 0.8378, 0.6709], ["O", 0.8161, 0.1677, 0.6703], ["O", 0.2323, 0.5554, 0.7735], ["O", 0.6618, 0.3537, 0.8925], ["O", 0.8483, 0.2426, 0.8944], ["O", 0.4377, 0.0925, 0.9027], ["O", 0.6123, 0.1207, 0.8481], ["Ti", 0.8326, 0.3379, 0.6951], ["O", 0.4878, 0.4977, 0.6683], ["O", 0.5167, 0.9995, 0.6705], ["Hf", 0.7726, 0.8272, 0.8586], ["O", 0.219, 0.0745, 0.8023], ["O", 0.9567, 0.2829, 0.7667], ["O", 0.5118, 0.8452, 0.8418], ["Ti", 0.6365, 0.9957, 0.7006], ["O", 0.8584, 0.3561, 0.8099], ["Hf", 0.7588, 0.2836, 0.7676], ["Ti", 0.0188, 0.9904, 0.9249], ["O", 0.7433, 0.8343, 0.8125], ["O", 0.4916, 0.9702, 0.9623], ["O", 0.3292, 0.5037, 0.7221], ["O", 0.3341, 0.8772, 0.7788], ["Ti", 0.0128, 0.2382, 0.8755], ["O", 0.2009, 0.9782, 0.7362], ["O", 0.022, 0.1605, 0.915], ["Ti", 0.186, 0.5123, 0.6958], ["O", 0.7241, 0.7363, 0.7388], ["O", 0.1805, 0.8371, 0.964], ["O", 0.1713, 0.5368, 0.9188], ["O", 0.6423, 0.3183, 0.9597], ["O", 0.0127, 0.3445, 0.7111], ["Ti", 0.7467, 0.5622, 0.7364], ["O", 0.338, 0.801, 0.9044], ["O", 0.0896, 0.8723, 0.9115], ["O", 0.4897, 0.6639, 0.9162], ["Hf", 0.2012, 0.5781, 0.8736], ["O", 0.3089, 0.6496, 0.6687], ["Ti", 0.4766, 0.6778, 0.8209], ["O", 0.0168, 0.9996, 0.9649], ["Hf", 0.0709, 0.3941, 0.8064], ["O", 0.9752, 0.9756, 0.6724], ["O", 0.5855, 0.4487, 0.7179], ["Hf", 0.7467, 0.8956, 0.7698], ["O", 0.3435, 0.1899, 0.6718], ["Hf", 0.7704, 0.3235, 0.8569], ["Ti", 0.4958, 0.2459, 0.9303], ["O", 0.2165, 0.39, 0.8836], ["O", 0.8538, 0.0358, 0.869], ["Hf", 0.3798, 0.3516, 0.7003], ["O", 0.9771, 0.0328, 0.7654], ["O", 0.0773, 0.6684, 0.8812], ["O", 0.0053, 0.4988, 0.6705], ["O", 0.505, 0.8677, 0.7271], ["Hf", 0.1251, 0.8741, 0.8658], ["Ti", 0.471, 0.9796, 0.8776], ["Ti", 0.8052, 0.0818, 0.9189], ["O", 0.8413, 0.4449, 0.7302], ["Hf", 0.3145, 0.4637, 0.9295], ["O", 0.1538, 0.0808, 0.8665], ["Ti", 0.8271, 0.8307, 0.6958], ["Ti", 0.4764, 0.8242, 0.9362], ["O", 0.1902, 0.342, 0.9629], ["O", 0.6992, 0.0601, 0.7811], ["O", 0.5532, 0.1877, 0.7894], ["O", 0.5678, 0.6305, 0.8506], ["O", 0.0475, 0.2235, 0.8333], ["O", 0.4831, 0.5324, 0.7901]]}, "structure_after_r2scan": {"lattice_angstrom": [[9.228, 5.328, 0.0], [-9.228, 5.328, 0.0], [0.0, 0.0, 43.335]], "sites_fractional": [["Si", 0.0022, 0.5012, 0.632], ["Si", 0.1665, 0.8331, 0.6326], ["Si", 0.9977, 0.9963, 0.634], ["Si", 0.1719, 0.3363, 0.6323], ["Si", 0.3317, 0.6642, 0.6309], ["Si", 0.3369, 0.1689, 0.6338], ["Si", 0.4995, 0.5005, 0.6311], ["Si", 0.6663, 0.8331, 0.6328], ["Si", 0.5023, 1.0, 0.6327], ["Si", 0.6709, 0.334, 0.6318], ["Si", 0.8298, 0.6677, 0.6313], ["Si", 0.8318, 0.1652, 0.6322], ["C", 0.1665, 0.6677, 0.6176], ["C", 0.3347, 0.0007, 0.6193], ["C", 0.1664, 0.1649, 0.6198], ["C", 0.3339, 0.5003, 0.6163], ["C", 0.5, 0.8324, 0.6184], ["C", 0.5029, 0.3336, 0.618], ["C", 0.665, 0.668, 0.6172], ["C", 0.8336, 0.9994, 0.6185], ["C", 0.6667, 0.1661, 0.6173], ["C", 0.8357, 0.5029, 0.6181], ["C", 0.0002, 0.8331, 0.6182], ["C", 0.0012, 0.3327, 0.6185], ["Si", 0.1662, 0.6667, 0.5742], ["Si", 0.3338, 0.0004, 0.5749], ["Si", 0.1662, 0.166, 0.5751], ["Si", 0.3333, 0.5, 0.5737], ["Si", 0.5003, 0.833, 0.5745], ["Si", 0.5005, 0.3329, 0.5745], ["Si", 0.6661, 0.6672, 0.574], ["Si", 0.8335, 0.9998, 0.5746], ["Si", 0.6663, 0.1664, 0.5742], ["Si", 0.8339, 0.5007, 0.5743], ["Si", 0.0, 0.8334, 0.5745], ["Si", 0.0003, 0.333, 0.5746], ["C", 0.1667, 0.5, 0.5599], ["C", 0.3333, 0.8333, 0.5599], ["C", 0.1667, 1.0, 0.5599], ["C", 0.3333, 0.3333, 0.5599], ["C", 0.5, 0.6667, 0.5599], ["C", 0.5, 0.1667, 0.5599], ["C", 0.6667, 0.5, 0.5599], ["C", 0.8333, 0.8333, 0.5599], ["C", 0.6667, 1.0, 0.5599], ["C", 0.8333, 0.3333, 0.5599], ["C", 0.0, 0.6667, 0.5599], ["C", 0.0, 0.1667, 0.5599], ["Si", 0.1667, 0.5, 0.5162], ["Si", 0.3333, 0.8333, 0.5162], ["Si", 0.1667, 1.0, 0.5162], ["Si", 0.3333, 0.3333, 0.5162], ["Si", 0.5, 0.6667, 0.5162], ["Si", 0.5, 0.1667, 0.5162], ["Si", 0.6667, 0.5, 0.5162], ["Si", 0.8333, 0.8333, 0.5162], ["Si", 0.6667, 1.0, 0.5162], ["Si", 0.8333, 0.3333, 0.5162], ["Si", 0.0, 0.6667, 0.5162], ["Si", 0.0, 0.1667, 0.5162], ["C", 0.1667, 0.6667, 0.5016], ["C", 0.3333, 0.0, 0.5016], ["C", 0.1667, 0.1667, 0.5016], ["C", 0.3333, 0.5, 0.5016], ["C", 0.5, 0.8333, 0.5016], ["C", 0.5, 0.3333, 0.5016], ["C", 0.6667, 0.6667, 0.5016], ["C", 0.8333, 0.0, 0.5016], ["C", 0.6667, 0.1667, 0.5016], ["C", 0.8333, 0.5, 0.5016], ["C", 0.0, 0.8333, 0.5016], ["C", 0.0, 0.3333, 0.5016], ["Si", 0.1667, 0.6667, 0.4581], ["Si", 0.3333, 0.0, 0.4581], ["Si", 0.1667, 0.1667, 0.4581], ["Si", 0.3333, 0.5, 0.4581], ["Si", 0.5, 0.8333, 0.4581], ["Si", 0.5, 0.3333, 0.4581], ["Si", 0.6667, 0.6667, 0.4581], ["Si", 0.8333, 0.0, 0.4581], ["Si", 0.6667, 0.1667, 0.4581], ["Si", 0.8333, 0.5, 0.4581], ["Si", 0.0, 0.8333, 0.4581], ["Si", 0.0, 0.3333, 0.4581], ["C", 1.0, 0.5, 0.4437], ["C", 0.1667, 0.8333, 0.4437], ["C", 0.0, 0.0, 0.4437], ["C", 0.1667, 0.3333, 0.4437], ["C", 0.3333, 0.6667, 0.4437], ["C", 0.3333, 0.1667, 0.4437], ["C", 0.5, 0.5, 0.4437], ["C", 0.6667, 0.8333, 0.4437], ["C", 0.5, 1.0, 0.4437], ["C", 0.6667, 0.3333, 0.4437], ["C", 0.8333, 0.6667, 0.4437], ["C", 0.8333, 0.1667, 0.4437], ["Si", 1.0, 0.5, 0.4], ["Si", 0.1667, 0.8333, 0.4], ["Si", 0.0, 0.0, 0.4], ["Si", 0.1667, 0.3333, 0.4], ["Si", 0.3333, 0.6667, 0.4], ["Si", 0.3333, 0.1667, 0.4], ["Si", 0.5, 0.5, 0.4], ["Si", 0.6667, 0.8333, 0.4], ["Si", 0.5, 1.0, 0.4], ["Si", 0.6667, 0.3333, 0.4], ["Si", 0.8333, 0.6667, 0.4], ["Si", 0.8333, 0.1667, 0.4], ["C", 0.1667, 0.6667, 0.3854], ["C", 0.3333, 0.0, 0.3854], ["C", 0.1667, 0.1667, 0.3854], ["C", 0.3333, 0.5, 0.3854], ["C", 0.5, 0.8333, 0.3854], ["C", 0.5, 0.3333, 0.3854], ["C", 0.6667, 0.6667, 0.3854], ["C", 0.8333, 0.0, 0.3854], ["C", 0.6667, 0.1667, 0.3854], ["C", 0.8333, 0.5, 0.3854], ["C", 0.0, 0.8333, 0.3854], ["C", 0.0, 0.3333, 0.3854], ["H", 0.1667, 0.6667, 0.3607], ["H", 0.3333, 0.0, 0.3607], ["H", 0.1667, 0.1667, 0.3607], ["H", 0.3333, 0.5, 0.3607], ["H", 0.5, 0.8333, 0.3607], ["H", 0.5, 0.3333, 0.3607], ["H", 0.6667, 0.6667, 0.3607], ["H", 0.8333, 0.0, 0.3607], ["H", 0.6667, 0.1667, 0.3607], ["H", 0.8333, 0.5, 0.3607], ["H", 0.0, 0.8333, 0.3607], ["H", 0.0, 0.3333, 0.3607], ["Si", 0.9996, 0.504, 0.9982], ["Si", 0.1668, 0.8328, 0.0011], ["Si", 0.0019, 0.9985, 0.0031], ["Si", 0.1692, 0.3338, 0.9998], ["Si", 0.3302, 0.6685, 0.0017], ["Si", 0.3342, 0.1658, 0.9997], ["Si", 0.4999, 0.5018, 1.0], ["Si", 0.6621, 0.8304, 0.0011], ["Si", 0.4987, 0.9965, 0.0], ["Si", 0.6632, 0.3307, 0.9985], ["Si", 0.829, 0.6669, 0.9994], ["Si", 0.8323, 0.1632, 0.9982], ["C", 0.1641, 0.6655, 0.0156], ["C", 0.3342, 0.0006, 0.0145], ["C", 0.1688, 0.1676, 0.0149], ["C", 0.3334, 0.5016, 0.0145], ["C", 0.4986, 0.8328, 0.0157], ["C", 0.4992, 0.3337, 0.0139], ["C", 0.6649, 0.6663, 0.0151], ["C", 0.8321, 0.9984, 0.0141], ["C", 0.6668, 0.1658, 0.0131], ["C", 0.83, 0.4987, 0.0127], ["C", 0.9979, 0.8297, 0.0151], ["C", 0.999, 0.3332, 0.012], ["Si", 0.1659, 0.6661, 0.0584], ["Si", 0.3337, 0.0003, 0.058], ["Si", 0.1679, 0.1673, 0.0583], ["Si", 0.3335, 0.5004, 0.058], ["Si", 0.4996, 0.8331, 0.0586], ["Si", 0.4999, 0.3334, 0.0577], ["Si", 0.6662, 0.6664, 0.0583], ["Si", 0.8326, 0.9997, 0.058], ["Si", 0.6669, 0.1667, 0.0574], ["Si", 0.8326, 0.4997, 0.0572], ["Si", 0.9992, 0.8317, 0.0584], ["Si", 0.9995, 0.3334, 0.057], ["C", 0.1667, 0.5, 0.0725], ["C", 0.3333, 0.8333, 0.0725], ["C", 0.1667, 1.0, 0.0725], ["C", 0.3333, 0.3333, 0.0725], ["C", 0.5, 0.6667, 0.0725], ["C", 0.5, 0.1667, 0.0725], ["C", 0.6667, 0.5, 0.0725], ["C", 0.8333, 0.8333, 0.0725], ["C", 0.6667, 1.0, 0.0725], ["C", 0.8333, 0.3333, 0.0725], ["C", 0.0, 0.6667, 0.0725], ["C", 0.0, 0.1667, 0.0725], ["Si", 0.1667, 0.5, 0.1162], ["Si", 0.3333, 0.8333, 0.1162], ["Si", 0.1667, 1.0, 0.1162], ["Si", 0.3333, 0.3333, 0.1162], ["Si", 0.5, 0.6667, 0.1162], ["Si", 0.5, 0.1667, 0.1162], ["Si", 0.6667, 0.5, 0.1162], ["Si", 0.8333, 0.8333, 0.1162], ["Si", 0.6667, 1.0, 0.1162], ["Si", 0.8333, 0.3333, 0.1162], ["Si", 0.0, 0.6667, 0.1162], ["Si", 0.0, 0.1667, 0.1162], ["C", 0.1667, 0.6667, 0.1308], ["C", 0.3333, 0.0, 0.1308], ["C", 0.1667, 0.1667, 0.1308], ["C", 0.3333, 0.5, 0.1308], ["C", 0.5, 0.8333, 0.1308], ["C", 0.5, 0.3333, 0.1308], ["C", 0.6667, 0.6667, 0.1308], ["C", 0.8333, 0.0, 0.1308], ["C", 0.6667, 0.1667, 0.1308], ["C", 0.8333, 0.5, 0.1308], ["C", 0.0, 0.8333, 0.1308], ["C", 0.0, 0.3333, 0.1308], ["Si", 0.1667, 0.6667, 0.1743], ["Si", 0.3333, 0.0, 0.1743], ["Si", 0.1667, 0.1667, 0.1743], ["Si", 0.3333, 0.5, 0.1743], ["Si", 0.5, 0.8333, 0.1743], ["Si", 0.5, 0.3333, 0.1743], ["Si", 0.6667, 0.6667, 0.1743], ["Si", 0.8333, 0.0, 0.1743], ["Si", 0.6667, 0.1667, 0.1743], ["Si", 0.8333, 0.5, 0.1743], ["Si", 0.0, 0.8333, 0.1743], ["Si", 0.0, 0.3333, 0.1743], ["C", 1.0, 0.5, 0.1887], ["C", 0.1667, 0.8333, 0.1887], ["C", 0.0, 0.0, 0.1887], ["C", 0.1667, 0.3333, 0.1887], ["C", 0.3333, 0.6667, 0.1887], ["C", 0.3333, 0.1667, 0.1887], ["C", 0.5, 0.5, 0.1887], ["C", 0.6667, 0.8333, 0.1887], ["C", 0.5, 1.0, 0.1887], ["C", 0.6667, 0.3333, 0.1887], ["C", 0.8333, 0.6667, 0.1887], ["C", 0.8333, 0.1667, 0.1887], ["Si", 1.0, 0.5, 0.2324], ["Si", 0.1667, 0.8333, 0.2324], ["Si", 0.0, 0.0, 0.2324], ["Si", 0.1667, 0.3333, 0.2324], ["Si", 0.3333, 0.6667, 0.2324], ["Si", 0.3333, 0.1667, 0.2324], ["Si", 0.5, 0.5, 0.2324], ["Si", 0.6667, 0.8333, 0.2324], ["Si", 0.5, 1.0, 0.2324], ["Si", 0.6667, 0.3333, 0.2324], ["Si", 0.8333, 0.6667, 0.2324], ["Si", 0.8333, 0.1667, 0.2324], ["C", 0.1667, 0.6667, 0.247], ["C", 0.3333, 0.0, 0.247], ["C", 0.1667, 0.1667, 0.247], ["C", 0.3333, 0.5, 0.247], ["C", 0.5, 0.8333, 0.247], ["C", 0.5, 0.3333, 0.247], ["C", 0.6667, 0.6667, 0.247], ["C", 0.8333, 0.0, 0.247], ["C", 0.6667, 0.1667, 0.247], ["C", 0.8333, 0.5, 0.247], ["C", 0.0, 0.8333, 0.247], ["C", 0.0, 0.3333, 0.247], ["H", 0.1667, 0.6667, 0.2717], ["H", 0.3333, 0.0, 0.2717], ["H", 0.1667, 0.1667, 0.2717], ["H", 0.3333, 0.5, 0.2717], ["H", 0.5, 0.8333, 0.2717], ["H", 0.5, 0.3333, 0.2717], ["H", 0.6667, 0.6667, 0.2717], ["H", 0.8333, 0.0, 0.2717], ["H", 0.6667, 0.1667, 0.2717], ["H", 0.8333, 0.5, 0.2717], ["H", 0.0, 0.8333, 0.2717], ["H", 0.0, 0.3333, 0.2717], ["O", 0.0076, 0.5301, 0.9611], ["O", 0.2851, 0.5517, 0.8312], ["O", 0.5054, 0.5126, 0.9618], ["O", 0.663, 0.3953, 0.8333], ["O", 0.6231, 0.9623, 0.9077], ["O", 0.402, 0.3199, 0.8391], ["O", 0.3282, 0.6829, 0.9635], ["Ti", 0.3568, 0.744, 0.7539], ["Hf", 0.5784, 0.4407, 0.8718], ["O", 0.7015, 0.3393, 0.6692], ["Ti", 0.22, 0.1785, 0.8295], ["O", 0.9456, 0.7698, 0.8463], ["Ti", 0.1919, 0.099, 0.7575], ["O", 0.8187, 0.8792, 0.9204], ["O", 0.1637, 0.2019, 0.7233], ["O", 0.6983, 0.4416, 0.7724], ["O", 0.3891, 0.2911, 0.7516], ["O", 0.2015, 0.6777, 0.7232], ["O", 0.0107, 0.3909, 0.8536], ["O", 0.8109, 0.6809, 0.6687], ["O", 0.335, 0.9106, 0.8488], ["Hf", 0.5114, 0.3244, 0.797], ["O", 0.8177, 0.9922, 0.7204], ["Ti", 0.983, 0.172, 0.7313], ["O", 0.3488, 0.1674, 0.9611], ["O", 0.7154, 0.6336, 0.8958], ["O", 0.9455, 0.7275, 0.7188], ["O", 0.4454, 0.3543, 0.9102], ["Ti", 0.3344, 0.4388, 0.763], ["O", 0.2014, 0.2927, 0.7868], ["Ti", 0.1334, 0.8028, 0.7113], ["O", 0.8096, 0.6741, 0.9615], ["O", 0.7111, 0.1668, 0.7222], ["O", 0.8254, 0.1436, 0.9599], ["O", 0.5209, 0.7734, 0.782], ["O", 0.1979, 0.3584, 0.67], ["O", 0.6408, 0.8176, 0.963], ["Ti", 0.6739, 0.6785, 0.9344], ["O", 0.6771, 0.8433, 0.6718], ["Hf", 0.5254, 0.9681, 0.806], ["Hf", 0.1395, 0.6857, 0.9321], ["O", 0.164, 0.8316, 0.6704], ["O", 0.8184, 0.1614, 0.6701], ["O", 0.2379, 0.5451, 0.7736], ["O", 0.6981, 0.3634, 0.8898], ["O", 0.8585, 0.2178, 0.8929], ["O", 0.4583, 0.0992, 0.9016], ["O", 0.6225, 0.1052, 0.8477], ["Ti", 0.835, 0.331, 0.6942], ["O", 0.4917, 0.4977, 0.668], ["O", 0.5182, 0.9957, 0.6704], ["Hf", 0.7849, 0.8013, 0.8539], ["O", 0.2799, 0.1081, 0.7976], ["O", 0.9606, 0.267, 0.7655], ["O", 0.5251, 0.8286, 0.8403], ["Ti", 0.6398, 0.9889, 0.6991], ["O", 0.8689, 0.3517, 0.8073], ["Hf", 0.7614, 0.2713, 0.7664], ["Ti", 0.0128, 0.9617, 0.9269], ["O", 0.7621, 0.8174, 0.809], ["O", 0.4985, 0.9788, 0.9623], ["O", 0.3322, 0.4986, 0.7212], ["O", 0.342, 0.8631, 0.779], ["Ti", 0.0107, 0.2007, 0.8736], ["O", 0.2127, 0.9689, 0.735], ["O", 0.0258, 0.1314, 0.9141], ["Ti", 0.1895, 0.5076, 0.6947], ["O", 0.7299, 0.7278, 0.7368], ["O", 0.1712, 0.8318, 0.964], ["O", 0.1946, 0.5329, 0.9185], ["O", 0.6443, 0.3161, 0.9603], ["O", 0.0162, 0.3359, 0.7104], ["Ti", 0.7503, 0.5492, 0.736], ["O", 0.3509, 0.8131, 0.9076], ["O", 0.0935, 0.8582, 0.9105], ["O", 0.4906, 0.6556, 0.9176], ["Hf", 0.1922, 0.5402, 0.8728], ["O", 0.3117, 0.6474, 0.6684], ["Ti", 0.481, 0.659, 0.8199], ["O", 0.0199, 0.9993, 0.966], ["Hf", 0.0766, 0.3792, 0.8042], ["O", 0.9761, 0.9705, 0.6722], ["O", 0.597, 0.444, 0.7151], ["Hf", 0.7562, 0.8863, 0.7677], ["O", 0.3468, 0.1853, 0.6713], ["Hf", 0.7786, 0.3103, 0.8541], ["Ti", 0.4942, 0.2328, 0.9329], ["O", 0.2109, 0.3602, 0.8844], ["O", 0.8687, 0.0063, 0.8662], ["Hf", 0.3859, 0.3474, 0.6992], ["O", 0.9911, 0.0215, 0.764], ["O", 0.0901, 0.6509, 0.8823], ["O", 0.0072, 0.4924, 0.6704], ["O", 0.5125, 0.861, 0.7267], ["Hf", 0.1341, 0.8517, 0.8656], ["Ti", 0.4825, 0.9738, 0.8786], ["Ti", 0.8138, 0.0717, 0.9215], ["O", 0.848, 0.4363, 0.73], ["Hf", 0.322, 0.4467, 0.9289], ["O", 0.163, 0.0567, 0.8614], ["Ti", 0.8283, 0.821, 0.6948], ["Ti", 0.4837, 0.8259, 0.9378], ["O", 0.1921, 0.3379, 0.9627], ["O", 0.7093, 0.0462, 0.7811], ["O", 0.5604, 0.1678, 0.7882], ["O", 0.5803, 0.6128, 0.8479], ["O", 0.0594, 0.21, 0.8311], ["O", 0.4867, 0.514, 0.7895]]}, "definitions": "The barrier for holes is the channel's valence edge less the insulator's, and that for electrons is the insulator's conduction edge less the channel's. By our own rule, the glass's valence edge passes over one filled level for every 20 anions, which in oxides usually puts it 0.2 to 0.7 eV under the highest, and with nitrogen can put it further. Its conduction edge passes over up to as many empty levels that are spread over fewer than ten atoms.", "run_times": ["r²SCAN and HSE06 on the channel's crystal (8 atoms): 8 s on 16 vCPUs (Intel Xeon).", "melt, quench and vibrations of the glass with PET-MAD, 6 runs (105 atoms): 894 to 1,101 s each on 4 vCPUs (Intel Xeon).", "r²SCAN relaxation of the glass in the DFT code, 6 runs (105 atoms): 194 to 494 s each on 16 vCPUs (AMD EPYC).", "levels of the glass in the DFT code, once with HSE06 and twice with dielectric-dependent PBE0, 6 runs (105 atoms): 345 to 821 s each on 16 vCPUs (AMD EPYC, Intel Xeon).", "melt and quench of the insulator on the channel with PET-MAD, 10 runs (276 atoms): 770 to 1,872 s each on 16 vCPUs (AMD EPYC, Intel Xeon).", "r²SCAN relaxation of the stack in the DFT code, 10 runs (372 atoms): 232 to 627 s each on 16 vCPUs (AMD EPYC, Intel Xeon)."]}